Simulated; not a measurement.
{"series": "Na on B's site in different crystals, at a charge of +1, as a scatterer of heat", "what_changes": "the host, in order of its own conductivity", "about": "These values are gathered from the members' own records, and the series may have further members that aren't given here. A pair of members is compared in the methods that have both. The methods disagree on it if two put it in opposite orders, each by more than any stated margin, and it's otherwise too close to tell if one is within that margin. Signs are counted likewise. A percentage is null where the mean size is within the margin. Agreement between methods doesn't show that they're right.", "quantities": [{"quantity": "the thermal resistivity that 1e20 defects per cm³ add at 300 K, in m K/kW", "methods_and_checks": ["Each value is from VASP's force constants in that method, our T-matrix for one defect, and phono3py's Boltzmann equation, with our own sum over the three lowest branches. HSE06 and PBEsol take part of their force constants from r²SCAN, so the three aren't independent. Scattering by free carriers is left out, and for dopants that give them the measured added resistivity is typically four times r²SCAN's. For other impurities r²SCAN's is typically off by a factor of 1.6, either way. Both missed our pass mark of 1.5. Defects nearly always lower the conductivity, so the tally of signs says little here."], "members": [{"member": "BP", "note": "It's rough in r²SCAN, for a reason that its own record gives. In r²SCAN the guest has moved 0.7 Å off the site of the B that it replaces, so it isn't a plain substitution.", "r²SCAN": 5.85}, {"member": "cubic BN", "r²SCAN": 1.92, "HSE06": 1.81, "PBEsol": 1.94}]}, {"quantity": "the fall in the conductivity, as a mean over directions, at 300 K with 1e20 defects per cm³, in per cent", "methods_and_checks": ["Each value is from VASP's force constants in that method, our T-matrix for one defect, and phono3py's Boltzmann equation, with our own sum over the three lowest branches. HSE06 and PBEsol take part of their force constants from r²SCAN, so the three aren't independent. Scattering by free carriers is left out, and for dopants that give them the measured added resistivity is typically four times r²SCAN's. For other impurities r²SCAN's is typically off by a factor of 1.6, either way. Both missed our pass mark of 1.5. Defects nearly always lower the conductivity, so the tally of signs says little here."], "members": [{"member": "BP", "note": "It's rough in r²SCAN, for a reason that its own record gives. In r²SCAN the guest has moved 0.7 Å off the site of the B that it replaces, so it isn't a plain substitution.", "r²SCAN": 72.6}, {"member": "cubic BN", "r²SCAN": 60.2, "HSE06": 61.4, "PBEsol": 62.1}]}, {"quantity": "the guest's mean stiffness against being moved alone, as a change in per cent from that of the atom that it replaces", "methods_and_checks": ["Each value is from VASP's force constants in that method, our T-matrix for one defect, and phono3py's Boltzmann equation, with our own sum over the three lowest branches. HSE06 and PBEsol take part of their force constants from r²SCAN, so the three aren't independent. Scattering by free carriers is left out, and for dopants that give them the measured added resistivity is typically four times r²SCAN's. For other impurities r²SCAN's is typically off by a factor of 1.6, either way. Both missed our pass mark of 1.5."], "members": [{"member": "BP", "note": "It's rough in r²SCAN, for a reason that its own record gives. In r²SCAN the guest has moved 0.7 Å off the site of the B that it replaces, so it isn't a plain substitution.", "r²SCAN": -59.0}, {"member": "cubic BN", "r²SCAN": -46.0, "HSE06": -50.0, "PBEsol": -48.0}]}]}